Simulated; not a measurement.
{"formula": "YAsO4", "space_group": "I4_1/amd", "property": "the gap and the moments in HISS, a hybrid with two range separations", "method": {"name": "a middle-range hybrid, starting from the crystal as relaxed in r²SCAN", "program": "dft", "run_in": "HISS", "in_general": "HISS has exact exchange only at middle range (Lucero et al., 2012). Spin–orbit coupling and zero-point motion are left out. Allowing for those, in our tests it usually beat HSE06 in main-group semiconductors above 1.5 eV (tetrahedral ones mostly within 0.3), copper and silver halides, and wide-gap ionic crystals, though there it stays too narrow. Narrower gaps were too wide, and transition-metal oxides' by up to 3 eV. The DFT code gives the levels and the moments, and our own scripts find the band edges among them.", "caveats": ["The authors of HISS fitted its three parameters partly to the band gaps of a small set of solids, and this crystal may have been among them."]}, "notes": ["The DFT code calculated the crystal as relaxed in r²SCAN, with no atom moved, in HISS, which has exact exchange only at middle range, on PBE: at most 36%, where two electrons are 0.8 Å apart, and none where they meet or are far apart."], "values": {"band_gap_by_HISS_in_eV": 7.22, "excess_of_the_least_direct_gap_over_the_band_gap_by_HISS_in_eV": 0}, "structure": {"origin_choice": 2, "cell": {"a": 7.067, "c": 6.297}, "sites": [["Y", "4a", 0, 0.75, 0.125], ["As", "4b", 0, 0.25, 0.375], ["O", "16h", 0, 0.0686, 0.2008]], "relaxed_in": "r²SCAN", "starting_structure": "a calculated one from the Materials Project"}, "notes_on_the_results": {"notes": ["Band gap (HISS): 7.22 eV, direct, at Γ. r²SCAN's own gap is 4.87 eV, and direct."]}, "run_times": {"this_calculation": ["HISS single point with band energies (12 atoms, 32 k-points, bands at 2 k-points): 15 s on 16 vCPUs (AMD EPYC)."]}}